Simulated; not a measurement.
{"formula": "CrBr2", "space_group": "C2/m", "property": "orbital make-up of the electronic states", "method": {"name": "r²SCAN+U+rVV10 (U = 1 eV on Cr), with Löwdin's projections of the states", "program": "our DFT code", "known_error": "In our tests on eleven compounds of Cr to Ni, VASP's U, which acts on other orbitals than our DFT code's, gave the d states 1 to 9 points more of the valence edge, in one made the lowest empty state another band's, and moved the d states' centre up by up to 0.4 eV and the anion's p down by up to 0.6 in the five where those were compared, while another choice of orbitals often changes a share by 10 to 60% of itself."}, "notes": ["Our DFT code projects the states on free atoms' orbitals, made orthogonal by Löwdin's method, and our own script averages over energy, so counts and shares are approximate.", "A shell's centre is the mean energy of the middle 80% of its filled states, over all its element's atoms, and its marks are the means around their 10% and 90% points. Its count includes its share of the bonds, so a formally empty shell has one too.", "Energies are from the valence-band top, and states are counted down to −17 eV. A shell may have gaps between its marks, so its centre is a mean and needn't be a level. Weight in a distant band can pull a mark far out, and the centre too.", "The U lowers the filled states of the shell that it acts on and raises the empty ones, so these figures depend on its size.", "The shares of the highest filled and the lowest empty state are means over any states that are degenerate with them. Those within 0.3 eV can differ, since a flatter band nearby can outweigh that state.", "The rest of the states lies in shells that aren't named, such as most elements' outer s, or in no orbital, as between the atoms. Most metals' empty p shells aren't projected on, so their neighbours' counts and shares take in part of that weight.", "These states are calculated without spin–orbit coupling, which would split Br 4p.", "The remaining notes are on the crystal's structure and ground state.", "In our tests on five chlorides and bromides, the gap in r²SCAN with a U was up to 1.5 eV too narrow.", "r²SCAN+U+rVV10 can choose the wrong magnetic order, or give one to a crystal that really has none."], "caution": "The crystal's structure or ground state is in some doubt; see the notes after the results.", "structure": {"cell": {"a": 7.079, "b": 3.64, "c": 6.235, "beta": 94.61}, "sites": [["Cr", "2a", 0, 0, 0], ["Br", "4i", 0.3511, 0, 0.756]], "relaxed_in": "r²SCAN+U+rVV10 (U = 1 eV on Cr)", "starting_structure": "a calculated one from the Materials Project"}, "values": {"filled_shells": {"Cr 3d": {"electrons_per_atom": 4.7, "centre_eV": -1.81, "lower_mark_eV": -4.1, "upper_mark_eV": -0.3}, "Br 4p": {"electrons_per_atom": 5.4, "centre_eV": -3.32, "lower_mark_eV": -4.7, "upper_mark_eV": -1.8}}, "shares_within_0.3_eV_of_the_valence_band_top_percent": {"Cr 3d": 66, "Br 4p": 31, "the rest": 4}, "shares_within_0.3_eV_of_the_conduction_band_bottom_percent": {"Cr 3d": 67, "Br 4p": 29, "the rest": 5}, "shares_of_the_highest_filled_state_percent": {"Cr 3d": 64, "Br 4p": 32, "the rest": 4}, "shares_of_the_lowest_empty_state_percent": {"Cr 3d": 69, "Br 4p": 27, "the rest": 5}}, "ground_state": {"method": "r²SCAN+U+rVV10", "program": "our DFT code", "energy_above_hull_meV_per_atom": 0, "magnetic_order": "antiferromagnetic"}, "notes_on_the_results": {"notes": ["The remaining notes are on the crystal's structure and ground state.", "The lowest calculated mixture of competing phases rests on the fitted energy of Cr, with which that metal's compounds are usually off by 0.1 eV for each of its atoms, and seldom by over 0.3. Alloys and other metal-rich compounds of Cr are left out in r²SCAN+U+rVV10, and one of them might lower the mixture.", "In its magnetic order, a distortion strains the crystal by up to 0.2% and shifts atoms by up to 0.02 Å, which is averaged out in the structure that is given.", "The electrons with a U may settle in several states, and this is the lowest that a search found in this cell."]}, "run_times": {"this_property": ["Our DFT code, r²SCAN+U+rVV10 single point with density of states (12 atoms, 80 k-points, 720-point k-mesh for the density of states, spin-polarised): 62 s on 16 vCPUs (AMD EPYC)."]}}